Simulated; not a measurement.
{"formula": "Ba2N2Te", "space_group": "C2/c", "property": "effective masses", "method": {"name": "r²SCAN+rVV10 without spin–orbit coupling or phonons, as the bare bands' conductivity masses, averaged over each edge's carriers at 300 K", "program": "The DFT code and BoltzTraP2 26.3.1", "known_error": "We have no test on magnets or on bands as narrow as its holes', whose masses depend strongly on the functional, and whose real carriers often hop as small polarons."}, "notes": ["A carrier's mass is the harmonic mean over directions.", "The distance to the next band is the least at one k-point, among the states within 0.1 eV of the edge.", "The masses are averaged over magnetic domains.", "The moments are held in their order, which a real crystal may have lost at 300 K. Another order, even of nearly the same energy, can halve or double a heavy mass.", "The remaining notes are on the crystal's structure and ground state.", "r²SCAN+rVV10 can choose the wrong magnetic order, or give one to a crystal that really has none."], "caution": "Some of these results are doubtful; see the notes after them.", "structure": {"cell": {"a": 15.527, "b": 4.64, "c": 7.941, "beta": 101.88}, "sites": [["Ba", "8f", 0.1413, 0.2161, 0.1394], ["N", "8f", 0.2312, 0.3524, 0.5263], ["Te", "4e", 0, 0.7195, 0.25]], "relaxed_in": "r²SCAN+rVV10", "starting_structure": "a calculated one from the Alexandria database"}, "values": {"electron_mass_mₑ": 1.1, "electron_masses_by_direction_mₑ": {"along b": 0.59, "along a": 1.4, "normal to the ab plane": 3.1}, "electron_density_of_states_mass_mₑ": 1.7, "effective_density_of_conduction_states_at_300_K_per_cm3": 5.7e+19, "distance_to_the_next_conduction_band_of_its_spin_eV": 0.04, "hole_mass_mₑ": 3.7, "hole_masses_by_direction_mₑ": {"at 14° from c": 2.2, "along b": 3.6, "at 14° from the normal to the bc plane": 16}, "hole_density_of_states_mass_mₑ": 6.0, "effective_density_of_valence_states_at_300_K_per_cm3": 3.7e+20, "distance_to_the_next_valence_band_of_its_spin_eV": 0.06}, "ground_state": {"method": "r²SCAN+rVV10", "program": "dft", "energy_above_hull_meV_per_atom": 78, "magnetic_order": "antiferromagnetic"}, "notes_on_the_results": {"notes": ["The gap of these bands, 0.61 eV, is well under HSE06's, 1.33, so their edges may be other states than the real ones, or have other shapes.", "The magnetic cell is twice as large as the crystal's primitive cell. That folds the bands, so the next band can be the same one, brought from another wavevector.", "The remaining notes are on the crystal's structure and ground state.", "In its magnetic order, a distortion shifts atoms by up to 0.01 Å, which is averaged out in the structure that is given.", "Where a spin is spread over several atoms, as here, the gap in r²SCAN+rVV10 was typically about half of HSE06's in our tests."]}, "run_times": {"this_property": ["r²SCAN+rVV10 single point with band energies, 6 runs (20 atoms, 64 k-points, spin-polarised): from 40 s (bands at 2 k-points) to 3.4 min (bands at 320 k-points) on 16 vCPUs, summing to 13 min.", "BoltzTraP2, band interpolation and Boltzmann transport (20 atoms, 14 bands, 547 irreducible k-points): 6 s on 4 vCPUs (Intel Xeon).", "Together these used 3.5 vCPU-hours."]}}